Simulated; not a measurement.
{"material": "amorphous Sn₆₁Al₂₁Mg₁₈ oxide", "family": "amorphous oxide semiconductors", "design": {"base": "Sn", "second": "Al", "second_percent": 21, "third": "Mg", "third_percent": 18, "fourth": null, "fourth_percent": 0}, "nominal_atomic_percent": {"Al": 7.73, "Mg": 6.63, "O": 63.17, "Sn": 22.47}, "method": "One cell of this glass, which learned potentials quenched from the melt and DFT then relaxed. One cell's values scatter about the glass's. Springs kept the hot anions from pairing. So fast a quench leaves more disorder than a real glass has, and the composition may really crystallise or unmix. VASP then calculated the cells in r²SCAN+rVV10 at one k-point, without spin. A cell counts as relaxed if no force is over 0.15 eV/Å. A learned potential proposes how the ions follow a strain or a field, and directions in which it slides are pinned. That can leave one cell's modulus a fifth too high. The moduli are Voigt's averages, an upper bound. Neighbours are counted within 1.32 times the cation's usual distance to its three nearest anions, and their means are over the cations. The mean bond length averages each kind of bond's median. The formation energy is from the elements' crystals and molecules, whose runs had their own cutoff and k-meshes, with no correction. The electrons' responses are plain r²SCAN's. The spectrum is of independent electrons on a finer mesh, with the empty bands raised by HSE06's shift. Tauc's line is fitted where α is 30,000 to 200,000 per cm, and no gap is given where it ends well below the cells' lowest transitions. The index is at 633 nm, from ε∞ in a finite field, with that spectrum's dispersion.", "check_against_measurements": {"summary": "Against measurements on dense films and bulk glasses of oxides and oxynitrides, this method's mean error, and its root-mean-square error in a change, were: density 1% low and 5% (45 cases); Young's modulus 18% low and 21% (29 cases); index 1% high and 3% (34 cases); dielectric constant κ 3% low and 37% (76 cases); Tauc gap 13% low and 23% (31 cases, and 1 with no value). Over amorphous materials of all sorts, they were 1% high and 2% for 50 bond lengths, and 1% high and 13% for 53 coordination numbers. No formation energy or thermal conductivity was compared.", "properties": {"density": {"bar": "met", "least_change_taken_as_resolved": "12%"}, "Young's modulus": {"bar": "missed, with an error in a change of 21% (23% among films), against a bar of 11% and 64% for predicting no change", "least_change_taken_as_resolved": "26%"}, "refractive index": {"bar": "missed, with an error in a change of 4.1% among films, against a bar of 3.5% and 19% for predicting no change", "least_change_taken_as_resolved": "7%"}, "dielectric constant κ": {"bar": "missed, with an error in a change of 37% (45% among films), against a bar of 15% and 90% for predicting no change", "least_change_taken_as_resolved": "57%"}, "mean bond length": {"bar": "missed, with an error in a change of 2.7% among films, against a bar of 2% and 22% for predicting no change", "least_change_taken_as_resolved": "4%"}, "mean coordination number": {"bar": "missed, with an error in a change of 13% (15% among films), against a bar of 10% and 69% for predicting no change", "least_change_taken_as_resolved": "17%"}}}, "atoms_in_the_cell": {"Al": 8, "Mg": 7, "O": 65, "Sn": 23}, "density_g_per_cm3": 5.623, "youngs_modulus_gpa": 149.634, "mean_coordination": 5.447, "mean_bond_length_angstrom": 2.021, "formation_energy_ev_per_atom": -2.197, "bulk_modulus_gpa": 135.428, "shear_modulus_gpa": 56.858, "failures": [], "structure_from_the_learned_potential": {"cubic_cell_side_angstrom": 10.717, "positions_angstrom": {"Al": [[6.715, 0.507, 10.614], [5.85, 4.391, 8.054], [5.951, 7.076, 9.229], [4.95, 6.628, 5.865], [3.48, 8.148, 4.211], [3.529, 2.792, 5.05], [4.075, 5.006, 0.037], [7.669, 7.32, 1.276]], "Mg": [[8.016, 4.69, 4.928], [1.876, 2.59, 1.689], [4.679, 8.281, 0.779], [9.542, 9.502, 1.254], [9.247, 10.427, 5.656], [7.113, 4.232, 10.631], [6.723, 10.077, 7.204]], "O": [[9.565, 1.873, 8.576], [6.934, 4.173, 6.603], [4.273, 7.891, 9.329], [2.125, 2.087, 4.082], [1.777, 8.228, 8.727], [5.055, 2.108, 5.546], [5.166, 1.69, 2.819], [3.594, 6.446, 0.975], [6.753, 6.582, 2.748], [10.49, 8.716, 5.314], [1.211, 3.649, 7.749], [8.093, 8.69, 2.46], [2.996, 9.927, 4.012], [1.34, 4.512, 2.215], [9.659, 7.492, 8.0], [7.813, 9.015, 5.677], [5.462, 5.277, 9.624], [4.246, 6.287, 4.236], [5.53, 4.375, 1.199], [3.13, 0.868, 1.451], [9.964, 10.011, 7.504], [0.314, 9.585, 2.446], [2.014, 9.603, 6.591], [9.824, 6.549, 2.931], [9.807, 4.741, 8.622], [3.316, 3.437, 0.451], [8.365, 1.306, 3.589], [8.599, 0.377, 0.519], [8.38, 5.637, 0.683], [4.748, 8.462, 2.931], [4.748, 5.727, 7.293], [3.041, 4.392, 5.694], [4.265, 3.403, 8.113], [9.125, 6.042, 5.836], [8.866, 8.104, 0.065], [1.335, 6.313, 6.883], [2.801, 1.686, 6.503], [0.135, 9.957, 10.369], [6.994, 3.246, 8.931], [4.007, 8.093, 5.966], [5.179, 1.376, 9.917], [9.407, 3.326, 5.931], [6.708, 3.739, 3.882], [0.603, 4.459, 4.778], [0.343, 6.274, 0.09], [2.871, 0.043, 8.985], [1.969, 7.195, 3.859], [4.859, 10.513, 7.335], [6.008, 10.345, 4.144], [3.804, 3.888, 3.382], [5.652, 10.217, 0.989], [2.704, 5.419, 9.508], [2.677, 8.916, 0.654], [9.23, 3.799, 3.029], [0.014, 0.901, 5.243], [7.532, 6.182, 8.64], [0.084, 1.815, 2.354], [7.398, 10.671, 9.023], [6.319, 7.495, 0.181], [6.365, 8.18, 7.793], [1.232, 1.893, 10.486], [6.596, 6.767, 5.309], [9.741, 3.472, 0.38], [7.628, 1.045, 6.27], [7.009, 2.233, 0.788]], "Sn": [[8.065, 2.676, 7.375], [6.793, 8.434, 3.916], [5.487, 5.051, 3.07], [7.911, 7.271, 6.871], [6.574, 1.681, 4.417], [10.586, 4.926, 6.656], [4.858, 2.355, 0.959], [0.509, 8.376, 7.161], [3.571, 9.056, 7.863], [4.522, 10.512, 2.679], [9.375, 10.661, 9.262], [8.867, 2.044, 1.747], [2.311, 5.172, 3.892], [2.864, 4.882, 7.615], [2.186, 7.179, 10.414], [4.067, 1.443, 8.113], [1.924, 0.389, 5.26], [9.29, 6.49, 9.7], [10.182, 5.061, 1.698], [0.16, 8.044, 3.529], [1.943, 10.681, 0.036], [0.159, 3.151, 9.421], [10.581, 2.614, 4.203]]}}, "structure_relaxed_by_dft": {"cubic_cell_side_angstrom": 10.707, "positions_angstrom": {"Al": [[6.705, 0.51, 10.601], [5.848, 4.394, 8.042], [5.946, 7.069, 9.222], [4.94, 6.617, 5.852], [3.469, 8.136, 4.203], [3.527, 2.787, 5.049], [4.071, 4.999, 0.036], [7.667, 7.311, 1.276]], "Mg": [[8.028, 4.683, 4.896], [1.873, 2.585, 1.687], [4.673, 8.271, 0.776], [9.535, 9.495, 1.25], [9.238, 10.419, 5.656], [7.093, 4.229, 10.619], [6.726, 10.069, 7.196]], "O": [[9.562, 1.872, 8.573], [6.939, 4.182, 6.591], [4.273, 7.883, 9.322], [2.124, 2.088, 4.077], [1.775, 8.214, 8.723], [5.054, 2.11, 5.554], [5.152, 1.687, 2.831], [3.589, 6.431, 0.986], [6.749, 6.576, 2.742], [10.483, 8.713, 5.311], [1.214, 3.643, 7.742], [8.095, 8.685, 2.461], [2.987, 9.914, 4.012], [1.334, 4.504, 2.212], [9.65, 7.477, 7.986], [7.811, 9.006, 5.672], [5.457, 5.273, 9.616], [4.237, 6.283, 4.225], [5.519, 4.365, 1.192], [3.12, 0.865, 1.458], [9.958, 9.999, 7.503], [0.326, 9.578, 2.433], [2.013, 9.597, 6.591], [9.806, 6.548, 2.918], [9.793, 4.735, 8.607], [3.309, 3.432, 0.447], [8.355, 1.305, 3.587], [8.584, 0.375, 0.52], [8.368, 5.629, 0.681], [4.742, 8.452, 2.93], [4.744, 5.728, 7.288], [3.041, 4.386, 5.687], [4.263, 3.403, 8.106], [9.121, 6.04, 5.817], [8.866, 8.095, 0.061], [1.339, 6.315, 6.87], [2.796, 1.683, 6.501], [0.135, 9.949, 10.367], [6.988, 3.24, 8.919], [4.002, 8.084, 5.958], [5.171, 1.381, 9.906], [9.408, 3.321, 5.927], [6.698, 3.736, 3.874], [0.604, 4.461, 4.771], [0.341, 6.249, 0.086], [2.878, 0.04, 8.981], [1.957, 7.192, 3.849], [4.863, 10.503, 7.325], [6.004, 10.334, 4.142], [3.799, 3.88, 3.375], [5.64, 10.215, 0.996], [2.703, 5.416, 9.5], [2.677, 8.903, 0.659], [9.216, 3.8, 3.032], [0.008, 0.904, 5.242], [7.518, 6.167, 8.625], [0.082, 1.807, 2.355], [7.387, 10.666, 9.012], [6.317, 7.493, 0.182], [6.36, 8.178, 7.79], [1.231, 1.89, 10.476], [6.586, 6.771, 5.3], [9.725, 3.465, 0.379], [7.623, 1.041, 6.267], [7.0, 2.229, 0.79]], "Sn": [[8.066, 2.676, 7.364], [6.788, 8.427, 3.913], [5.477, 5.047, 3.057], [7.904, 7.261, 6.858], [6.565, 1.674, 4.414], [10.577, 4.928, 6.647], [4.848, 2.344, 0.967], [0.512, 8.369, 7.16], [3.575, 9.045, 7.853], [4.506, 10.498, 2.682], [9.366, 10.653, 9.257], [8.854, 2.04, 1.747], [2.307, 5.166, 3.886], [2.859, 4.877, 7.606], [2.179, 7.169, 10.408], [4.07, 1.441, 8.101], [1.914, 0.387, 5.258], [9.279, 6.478, 9.685], [10.171, 5.055, 1.694], [0.149, 8.042, 3.525], [1.941, 10.67, 0.04], [0.16, 3.152, 9.414], [10.575, 2.614, 4.199]]}}, "run_times": ["melt and quench on the learned potential PET-MAD-S 1.6 (with VASP's single points, to correct its pressure), 6 runs (101 to 103 atoms): 3,691 to 4,917 s each on 16 vCPUs (AMD EPYC).", "r²SCAN+rVV10 relaxation in VASP, 6 runs (101 to 103 atoms): 361 to 2,819 s each on 16 vCPUs (AMD EPYC).", "r²SCAN response to a field in VASP, 4 runs (101 to 103 atoms): 1,392 to 2,432 s each on 16 vCPUs (AMD EPYC, Intel Xeon).", "r²SCAN+rVV10 force constants in VASP, 4 runs (101 to 103 atoms): 781 to 900 s each on 16 vCPUs (AMD EPYC).", "r²SCAN+rVV10 elastic constants in VASP, 6 runs (101 to 103 atoms): 916 to 1,452 s each on 16 vCPUs (AMD EPYC, Intel Xeon).", "HSE06 levels in VASP, 4 runs (101 to 103 atoms): 197 to 339 s each on 16 vCPUs (AMD EPYC, Intel Xeon).", "r²SCAN optical spectrum in VASP, 4 runs (101 to 103 atoms): 1,327 to 2,115 s each on 16 vCPUs (AMD EPYC, Intel Xeon)."]}